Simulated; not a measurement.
{"formula": "C4H7N3O", "space_group": "P2_1/c", "property": "band gap", "method": {"name": "HSE06, without phonons or spin–orbit coupling, but for the values that name the coupling", "program": "dft", "known_error": "In our tests on crystals of molecules or rare-gas atoms, HSE06's gap was 2 to 4.6 eV narrower than our G₀W₀'s and 3.8 narrower than one measured band gap, though 0.3 above one edge of absorption."}, "notes": ["Coordinates of k are in the reciprocal axes of the conventional cell."], "values": {"band_gap_eV": 6.37, "gap_type": "direct", "valence_top_at": "zone-boundary point k = (0.5, 0, 0)", "conduction_bottom_at": "zone-boundary point k = (0.5, 0, 0)", "least_direct_gap_eV": 6.37, "band_gap_with_spin_orbit_eV": 6.37}, "structure": {"cell": {"a": 5.587, "b": 13.857, "c": 6.84, "beta": 107.69}, "sites": [["C", "4e", 0.0133, 0.1524, 0.4249], ["C", "4e", 0.2198, 0.6092, 0.4412], ["C", "4e", 0.3095, 0.5615, 0.1132], ["C", "4e", 0.437, 0.6747, 0.5487], ["H", "4e", 0.0469, 0.6336, 0.4673], ["H", "4e", 0.1552, 0.1961, 0.3905], ["H", "4e", 0.2085, 0.1395, 0.8486], ["H", "4e", 0.2574, 0.5351, 0.496], ["H", "4e", 0.3939, 0.7487, 0.4913], ["H", "4e", 0.4542, 0.6742, 0.7125], ["H", "4e", 0.4754, 0.519, 0.1841], ["O", "4e", 0.3383, 0.1426, 0.9855], ["N", "4e", 0.0037, 0.634, 0.8915], ["N", "4e", 0.1754, 0.6084, 0.2195], ["N", "4e", 0.2097, 0.5753, 0.9153]], "relaxed_in": "r²SCAN+rVV10", "starting_structure": "a measured one from the Crystallography Open Database"}, "ground_state": {"method": "r²SCAN+rVV10", "program": "dft", "energy_above_hull_meV_per_atom": 232, "band_gap_eV": 5.13, "magnetic_order": "none"}, "notes_on_the_results": {"notes": ["Spin–orbit coupling doesn't change the gap in r²SCAN on this structure, and so is taken not to change HSE06's.", "The remaining notes are on the crystal's structure and ground state.", "Its volume ends 6% smaller than in the measured structure from which it began. The calculation leaves out thermal and zero-point expansion."]}, "run_times": {"this_property": ["HSE06 single point with band energies (60 atoms, 12 k-points, bands at 8 k-points): 24 s on 16 vCPUs (AMD EPYC).", "r²SCAN single point, 2 runs (60 atoms): 7 s (24 k-points) and 12 s (80 k-points) on 16 vCPUs (AMD EPYC).", "r²SCAN single point with band energies, 2 runs (60 atoms, 24 k-points): 10 s (bands at 20 k-points) and 16 s (bands at 42 k-points) on 16 vCPUs (AMD EPYC).", "r²SCAN+SOC single point with band energies (60 atoms, 24 k-points, with a search for the band edges over many further k-points): 20 s on 16 vCPUs (AMD EPYC).", "Together these used 24 vCPU-minutes.", "Of these, the runs added for a study of the band edges with spin–orbit coupling (methods run: r²SCAN, r²SCAN+SOC) used 17 vCPU-minutes.", "A calculation may also rest on runs that weren't added for it."]}}